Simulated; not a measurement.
{"formula": "ZrNi9Zn2", "space_group": "R-3m", "property": "orbital make-up of the electronic states", "method": {"name": "r²SCAN, with Löwdin's projections of the states", "program": "our DFT code", "known_error": "In our tests on 61 crystals, our DFT code and VASP agreed within 0.05 eV on a centre and 1 point on a share nine times in ten, but another choice of orbitals often changes a share by 10 to 60% of itself, and typically moves a centre by 0.1 eV, or by 0.3 for an early metal's d and 0.7 for a metal's p."}, "notes": ["Our DFT code projects the states on free atoms' orbitals, made orthogonal by Löwdin's method, and our own script averages over energy, so counts and shares are approximate.", "A shell's centre is the mean energy of the middle 80% of its filled states, over all its element's atoms, and its marks are the means around their 10% and 90% points. Its count includes its share of the bonds, so a formally empty shell has one too.", "In our tests against measurement (in arXiv:1505.05245 and arXiv:2007.11150), r²SCAN put the d states of Zn and Cd 1.6 to 3.2 eV too high.", "Energies are from the Fermi level, and states are counted down to −12 eV, or −17 for Zr 4d and Zn 3d. A shell may have gaps between its marks, so its centre is a mean and needn't be a level. Weight in a distant band can pull a mark far out, and the centre too.", "Densities of states are of both spins, and are converged to about 5%, except beside narrow peaks and in dips. Those at the Fermi level are averaged over about 0.1 eV, so beside a steep edge they take in its tail.", "The rest of the states lies in shells that aren't named, such as most elements' outer s, or in no orbital, as between the atoms. Most metals' empty p shells aren't projected on, so their neighbours' counts and shares take in part of that weight."], "caution": "The crystal's structure or ground state is in some doubt; see the notes after the results.", "structure": {"cell": {"a": 4.685, "c": 22.972}, "sites": [["Zr", "3a", 0, 0, 0], ["Ni", "3b", 0, 0, 0.5], ["Ni", "6c", 0, 0, 0.3344], ["Ni", "18h", 0.1645, 0.8355, 0.248], ["Zn", "6c", 0, 0, 0.144]], "relaxed_in": "r²SCAN", "starting_structure": "a calculated one from the Alexandria database"}, "values": {"filled_shells": {"Zr 4d": {"electrons_per_atom": 3.1, "centre_eV": -2.93, "lower_mark_eV": -5.2, "upper_mark_eV": -0.8}, "Ni 3d": {"electrons_per_atom": 8.9, "centre_eV": -2.11, "lower_mark_eV": -3.9, "upper_mark_eV": -0.6}, "Zn 3d": {"electrons_per_atom": 10.0, "centre_eV": -7.29, "lower_mark_eV": -7.6, "upper_mark_eV": -6.9}}, "states_at_the_fermi_level_per_eV_per_atom": 0.78, "mean_states_per_eV_per_atom_in_ranges_from_the_fermi_level": {"−1.5 to 0 eV": 1.8, "−0.3 to 0 eV": 0.87, "0 to 0.3 eV": 0.75, "0 to 1.5 eV": 0.6}, "shares_at_the_fermi_level_percent": {"Ni 3d": 79, "Zr 4d": 6, "the rest": 15}, "states_at_the_fermi_level_per_eV_per_atom_of_its_element": {"Zr 4d": 0.54, "Ni 3d": 0.83, "Zn 3d": 0.007}}, "ground_state": {"method": "r²SCAN", "program": "our DFT code", "energy_above_hull_meV_per_atom": 95, "magnetic_order": "ferromagnetic", "kind_of_order_is_decided_in_this_method": false}, "notes_on_the_results": {"notes": ["Within 1.5 eV of the Fermi level the density of states, per eV and atom and averaged over about 0.1 eV, is highest (2.59) at −1.15 eV. Within 1.5 eV of the Fermi level it is lowest (0.46) at the upper end of that range.", "The remaining notes are on the crystal's structure and ground state.", "Another structure of this formula, one from Alexandria in space group P4/mmm, lies 60 meV per atom below the crystal.", "The magnetic order is undecided, since the lowest states are too close to rank with confidence. DFT often gives a metal weak moments that the real one lacks, so this one's may not be real."]}, "run_times": {"this_property": ["Our DFT code, r²SCAN single point with density of states (12 atoms, 9×9×9 k-mesh, 17×17×17 k-mesh for the density of states, spin-polarised): 69 s on 16 vCPUs (AMD EPYC)."]}}